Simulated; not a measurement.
{"formula": "TaNbB4", "space_group": "Immm", "property": "optical response and colour of a metal", "method": {"name": "r²SCAN", "program": "dft", "known_error": "In our tests on 21 metals, its reflectance near 633 nm missed the measured one by 4 percentage points in the median, but by 19 to 28 in copper, TiN and AuAl₂, and in an earlier test by 38 in VN."}, "notes": ["The spectrum is that of independent particles, without local fields or spin–orbit coupling. The free electrons' damping isn't calculated, but taken as 0.1 eV. The transitions between bands are smeared by 0.1 eV, and their lifetimes, which would smooth peaks and dips, are left out.", "A reflectance is a flat surface's at normal incidence, and the colour is that of its mirror reflection in daylight. They and ε are means over polarisations. The film is free-standing and has that mean ε, and the sunlight is AM1.5G. The sphere is far smaller than the wavelength, and a value for a range is a mean over photon energy.", "The lowest plasmon is taken as the first energy at which ε₁ rises through zero with an ε₂ under 2, or under 5 if that zero is sharp. The strongest peak of energy loss can lie far higher. Over 8 eV ε₁ often grazes zero, so the plasmon can be many eV wide, and another zero could have counted. Its energy hasn't been tested against measurement."], "values": {"unscreened_plasma_energy_of_free_electrons_eV": 8.41, "least_unscreened_plasma_energy_over_polarisations_eV": 8.04, "polarisation_of_plasmon_and_onset": "none, as they are those of the mean ε", "lowest_plasmon_eV": 23.63, "interband_onset_eV": null, "reflectance_percent": {"450 nm": 67, "550 nm": 70, "633 nm": 70, "650 nm": 71}, "permittivity_at_633_nm": {"ε1": -14, "ε2": 19}, "interband_ε2": {"0.5 eV": 77, "0.75 eV": 34, "1 eV": 25, "1.25 eV": 19, "1.5 eV": 17, "2 eV": 18, "3 eV": 6.7, "5 eV": 9.9}, "plasmonic_quality_−ε1/ε2_at_633_nm": 0.77, "colour_CIELAB": {"L*": 87, "a*": -2, "b*": 3, "C*": 3}, "sunlight_absorbed_by_an_opaque_piece_percent": 23, "daylight_through_a_10_nm_film_percent": 22, "width_of_hyperbolic_range_eV": 0.0, "absorption_of_a_small_sphere_in_water_um2_per_um3": {"400 to 700 nm": 19, "700 to 1350 nm": 2.5}, "mean_interband_ε2_from_800_to_2500_nm": 30}, "structure": {"cell": {"a": 3.097, "b": 5.363, "c": 6.627}, "sites": [["Ta", "2a", 0, 0, 0], ["Nb", "2c", 0.5, 0.5, 0], ["B", "8l", 0, 0.3333, 0.2503]], "relaxed_in": "r²SCAN", "starting_structure": "a calculated one from the Alexandria database"}, "ground_state": {"method": "r²SCAN", "program": "dft", "energy_above_hull_meV_per_atom": 32, "magnetic_order": "none"}, "notes_on_the_results": {"notes": ["The free electrons' plasma energy is 8.41 eV (8.0 along a, 8.4 along b and 8.8 along c). The mean ε₁ first rises through zero at 3.57 eV, but with an ε₂ of 6.1 that is too damped to count as a plasmon. The lowest zero that is sharp, or has little loss, is the plasmon at 23.63 eV.", "The mean ε₂ of the transitions between bands is already over 1 at 0.3 eV, the lowest energy that is looked at, so no onset is given. A clear window, in which it stays under 1 just above the plasmon, is looked for only where the plasmon lies under 5 eV.", "At 633 nm, depending on the polarisation, it reflects 69% along a, 69% along b and 73% along c, a contrast of 4 points.", "Between 0.5 and 5 eV, a small sphere of it in water absorbs with its most prominent peak at 3.24 eV, where its cross-section for each volume is 57 μm² per μm³ and ε is −2.6 + 5.3i for the polarisation that absorbs most. The sphere's plasmon needs ε₁ near −3.5 and a small ε₂.", "From 5.44 eV to 6.74 eV, ε₁ is negative for one polarisation and positive for another, and that is the widest of several such stretches. But to count as hyperbolic it has to be larger in size than ε₂ in both, and no such range is 0.05 eV wide. Within that stretch it comes nearest at 5.76 eV, where ε is 3.0 + 8.2i along a, 3.0 + 8.4i along b and −1.6 + 9.7i along c."]}, "run_times": {"this_property": ["r²SCAN single point with independent-particle optics (6 atoms, 1,152 k-points, 52 bands, k·p interpolation between the k-points): 50 s on 4 vCPUs (AMD EPYC)."]}}